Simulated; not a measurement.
{"material": "amorphous La₀.₈Zn₀.₂O₁.₄ on GaN", "family": "amorphous insulators on GaN and silicon carbide", "design": {"channel": "GaN", "host": "La", "guest": "Zn", "share": 0.2, "nitrogen": 0}, "what": "one periodic stack of amorphous La₀.₈Zn₀.₂O₁.₄ and GaN(0001), with two interfaces", "formula": "Ga120La32Zn8H18N120O65", "method": "Quenched from the melt with the learned potential PET-MAD, and partly relaxed in r²SCAN with the channel's inner planes held. The barriers use this stack's line-up, HSE06 edges for the channel, and dielectric-dependent PBE0 edges for the vibrating glass. The channel is two mirrored halves, whose backs are capped with hydrogen and face each other across a gap.", "check_against_measurements": {"summary": "Barriers for holes were compared with 18 photoemission values from three groups, mostly of simple oxides on GaN. A change of insulator within one group's values was 0.63 eV off, against 1.03 eV for predicting no change, but among the metal oxides alone it was hardly better than predicting no change. Barriers for electrons failed the same check (1.6 eV off, no better than no change), and oxynitrides, the interface's own dipole and the other properties are unchecked.", "properties": {"barrier for holes": {"bar": "missed, with an error in a change of 0.63 eV, where 0.5 was allowed and predicting no change gives 1.03", "least_change_taken_as_resolved": "0.65 eV"}}, "failed": {"barrier for electrons": "an error in a change of 1.63 eV, against a bar of 0.50 and 1.60 for predicting no change"}}, "known_limit": "Against 12 measured cases on GaN and SiC, ten of this method's conduction edges were within about 0.8 eV, as often high as low. MgO's was about 3 eV too low, and that of an oxide of Al and Ti 1.5 eV too high. So a change in the barrier for electrons between insulators was no better than predicting none.", "caveats": ["By our own rule, a cell is partly crystallised if its cations' strongest Bragg peak is over half a perfect crystal's. Glassy ones have 0.15 to 0.4 of it, and some lie between.", "The hybrid's gaps of these glasses can miss those of real films by about 2 eV either way. Silica's is 9.9 eV against a measured 8.9 (Afanas'ev and Stesmans, 2000), and MgO's barriers on GaN are 2.3 eV for holes and 0.1 for electrons, against a measured 1.2 and 2.8 (Supardan and colleagues, 2019)."], "against_photoemission": "This very pair wasn't compared. In the check's La₂O₃ on GaN, the barrier for holes is 0.97 eV below one group's measured value. This design may miss by another amount.", "quench_ps": 13.8, "partly_crystallised": false, "strongest_bragg_peak_of_the_cations": 0.455, "barriers_ev": {"electrons": 1.324, "holes": 0.347}, "r2scan_gap_at_one_k_point_ev": 2.238, "largest_force_left_ev_angstrom": 0.231, "structure_from_learned_potential": {"lattice_angstrom": [[9.567, 5.524, 0.0], [-9.567, 5.524, 0.0], [0.0, 0.0, 47.122]], "sites_fractional": [["Ga", 0.9982, 0.5038, 0.5853], ["Ga", 0.1591, 0.8318, 0.592], ["Ga", 0.0012, 0.0018, 0.5972], ["Ga", 0.1708, 0.3302, 0.5957], ["Ga", 0.3186, 0.6577, 0.5962], ["Ga", 0.3379, 0.1656, 0.5956], ["Ga", 0.5009, 0.4981, 0.5976], ["Ga", 0.6613, 0.83, 0.5967], ["Ga", 0.4888, 0.9873, 0.5965], ["Ga", 0.6713, 0.3395, 0.5964], ["Ga", 0.8298, 0.6723, 0.5942], ["Ga", 0.8272, 0.1642, 0.5983], ["N", 0.1653, 0.6679, 0.5789], ["N", 0.3301, 0.9966, 0.5812], ["N", 0.168, 0.1644, 0.5823], ["N", 0.3327, 0.4981, 0.5826], ["N", 0.4912, 0.8241, 0.5826], ["N", 0.5035, 0.3349, 0.5822], ["N", 0.6605, 0.6656, 0.5815], ["N", 0.8318, 0.0013, 0.5838], ["N", 0.6609, 0.163, 0.5842], ["N", 0.8317, 0.5046, 0.5806], ["N", 0.9949, 0.8373, 0.5804], ["N", 0.9978, 0.3329, 0.5838], ["Ga", 0.1696, 0.6691, 0.5381], ["Ga", 0.334, 0.0005, 0.54], ["Ga", 0.1669, 0.1653, 0.5406], ["Ga", 0.3344, 0.5003, 0.5409], ["Ga", 0.4992, 0.8322, 0.5409], ["Ga", 0.5002, 0.3341, 0.5408], ["Ga", 0.6647, 0.6665, 0.5405], ["Ga", 0.8331, 0.9995, 0.5414], ["Ga", 0.6655, 0.1658, 0.5415], ["Ga", 0.8301, 0.5005, 0.5388], ["Ga", 0.9989, 0.8343, 0.5397], ["Ga", 0.9998, 0.3302, 0.5398], ["N", 0.0, 0.5, 0.5267], ["N", 0.1667, 0.8333, 0.5267], ["N", 0.0, 0.0, 0.5267], ["N", 0.1667, 0.3333, 0.5267], ["N", 0.3333, 0.6667, 0.5267], ["N", 0.3333, 0.1667, 0.5267], ["N", 0.5, 0.5, 0.5267], ["N", 0.6667, 0.8333, 0.5267], ["N", 0.5, 0.0, 0.5267], ["N", 0.6667, 0.3333, 0.5267], ["N", 0.8333, 0.6667, 0.5267], ["N", 0.8333, 0.1667, 0.5267], ["Ga", 0.0, 0.5, 0.4852], ["Ga", 0.1667, 0.8333, 0.4852], ["Ga", 0.0, 0.0, 0.4852], ["Ga", 0.1667, 0.3333, 0.4852], ["Ga", 0.3333, 0.6667, 0.4852], ["Ga", 0.3333, 0.1667, 0.4852], ["Ga", 0.5, 0.5, 0.4852], ["Ga", 0.6667, 0.8333, 0.4852], ["Ga", 0.5, 0.0, 0.4852], ["Ga", 0.6667, 0.3333, 0.4852], ["Ga", 0.8333, 0.6667, 0.4852], ["Ga", 0.8333, 0.1667, 0.4852], ["N", 0.1667, 0.6667, 0.4716], ["N", 0.3333, 1.0, 0.4716], ["N", 0.1667, 0.1667, 0.4716], ["N", 0.3333, 0.5, 0.4716], ["N", 0.5, 0.8333, 0.4716], ["N", 0.5, 0.3333, 0.4716], ["N", 0.6667, 0.6667, 0.4716], ["N", 0.8333, 1.0, 0.4716], ["N", 0.6667, 0.1667, 0.4716], ["N", 0.8333, 0.5, 0.4716], ["N", 0.0, 0.8333, 0.4716], ["N", 1.0, 0.3333, 0.4716], ["Ga", 0.1667, 0.6667, 0.4301], ["Ga", 0.3333, 1.0, 0.4301], ["Ga", 0.1667, 0.1667, 0.4301], ["Ga", 0.3333, 0.5, 0.4301], ["Ga", 0.5, 0.8333, 0.4301], ["Ga", 0.5, 0.3333, 0.4301], ["Ga", 0.6667, 0.6667, 0.4301], ["Ga", 0.8333, 1.0, 0.4301], ["Ga", 0.6667, 0.1667, 0.4301], ["Ga", 0.8333, 0.5, 0.4301], ["Ga", 0.0, 0.8333, 0.4301], ["Ga", 1.0, 0.3333, 0.4301], ["N", 0.0, 0.5, 0.4165], ["N", 0.1667, 0.8333, 0.4165], ["N", 0.0, 0.0, 0.4165], ["N", 0.1667, 0.3333, 0.4165], ["N", 0.3333, 0.6667, 0.4165], ["N", 0.3333, 0.1667, 0.4165], ["N", 0.5, 0.5, 0.4165], ["N", 0.6667, 0.8333, 0.4165], ["N", 0.5, 0.0, 0.4165], ["N", 0.6667, 0.3333, 0.4165], ["N", 0.8333, 0.6667, 0.4165], ["N", 0.8333, 0.1667, 0.4165], ["Ga", 0.0, 0.5, 0.375], ["Ga", 0.1667, 0.8333, 0.375], ["Ga", 0.0, 0.0, 0.375], ["Ga", 0.1667, 0.3333, 0.375], ["Ga", 0.3333, 0.6667, 0.375], ["Ga", 0.3333, 0.1667, 0.375], ["Ga", 0.5, 0.5, 0.375], ["Ga", 0.6667, 0.8333, 0.375], ["Ga", 0.5, 0.0, 0.375], ["Ga", 0.6667, 0.3333, 0.375], ["Ga", 0.8333, 0.6667, 0.375], ["Ga", 0.8333, 0.1667, 0.375], ["N", 0.1667, 0.6667, 0.3614], ["N", 0.3333, 1.0, 0.3614], ["N", 0.1667, 0.1667, 0.3614], ["N", 0.3333, 0.5, 0.3614], ["N", 0.5, 0.8333, 0.3614], ["N", 0.5, 0.3333, 0.3614], ["N", 0.6667, 0.6667, 0.3614], ["N", 0.8333, 1.0, 0.3614], ["N", 0.6667, 0.1667, 0.3614], ["N", 0.8333, 0.5, 0.3614], ["N", 0.0, 0.8333, 0.3614], ["N", 1.0, 0.3333, 0.3614], ["H", 0.3333, 1.0, 0.3397], ["H", 0.1667, 0.1667, 0.3397], ["H", 0.3333, 0.5, 0.3397], ["H", 0.5, 0.8333, 0.3397], ["H", 0.6667, 0.6667, 0.3397], ["H", 0.6667, 0.1667, 0.3397], ["H", 0.8333, 0.5, 0.3397], ["H", 0.0, 0.8333, 0.3397], ["H", 1.0, 0.3333, 0.3397], ["Ga", 0.0009, 0.4973, 0.0092], ["Ga", 0.1586, 0.8174, 0.9973], ["Ga", 0.0084, 0.9993, 0.0001], ["Ga", 0.1728, 0.3314, 0.9973], ["Ga", 0.337, 0.6623, 1.0], ["Ga", 0.3334, 0.1647, 0.0003], ["Ga", 0.5061, 0.4987, 0.9985], ["Ga", 0.6736, 0.8362, 0.999], ["Ga", 0.4987, 0.9989, 0.9981], ["Ga", 0.6651, 0.3303, 0.9995], ["Ga", 0.8356, 0.6691, 0.0099], ["Ga", 0.8326, 0.1635, 0.9976], ["N", 0.1703, 0.6623, 0.0146], ["N", 0.3271, 0.9904, 0.0118], ["N", 0.1686, 0.1679, 0.014], ["N", 0.3385, 0.4973, 0.013], ["N", 0.5032, 0.8331, 0.0127], ["N", 0.5022, 0.3317, 0.0139], ["N", 0.6677, 0.6679, 0.0142], ["N", 0.8396, 0.001, 0.0129], ["N", 0.6667, 0.1644, 0.0129], ["N", 0.8335, 0.499, 0.0147], ["N", 0.0047, 0.8318, 0.0152], ["N", 0.0016, 0.3296, 0.0127], ["Ga", 0.17, 0.6693, 0.0562], ["Ga", 0.3331, 0.999, 0.054], ["Ga", 0.1675, 0.1675, 0.055], ["Ga", 0.3337, 0.4991, 0.0545], ["Ga", 0.5007, 0.8341, 0.0544], ["Ga", 0.4998, 0.3331, 0.0549], ["Ga", 0.6634, 0.6668, 0.0561], ["Ga", 0.8341, 0.0001, 0.0544], ["Ga", 0.6664, 0.1655, 0.0544], ["Ga", 0.8312, 0.4976, 0.0574], ["Ga", 0.0037, 0.8364, 0.0565], ["Ga", 0.0004, 0.3292, 0.0554], ["N", 0.0, 0.5, 0.0687], ["N", 0.1667, 0.8333, 0.0687], ["N", 0.0, 0.0, 0.0687], ["N", 0.1667, 0.3333, 0.0687], ["N", 0.3333, 0.6667, 0.0687], ["N", 0.3333, 0.1667, 0.0687], ["N", 0.5, 0.5, 0.0687], ["N", 0.6667, 0.8333, 0.0687], ["N", 0.5, 0.0, 0.0687], ["N", 0.6667, 0.3333, 0.0687], ["N", 0.8333, 0.6667, 0.0687], ["N", 0.8333, 0.1667, 0.0687], ["Ga", 0.0, 0.5, 0.1102], ["Ga", 0.1667, 0.8333, 0.1102], ["Ga", 0.0, 0.0, 0.1102], ["Ga", 0.1667, 0.3333, 0.1102], ["Ga", 0.3333, 0.6667, 0.1102], ["Ga", 0.3333, 0.1667, 0.1102], ["Ga", 0.5, 0.5, 0.1102], ["Ga", 0.6667, 0.8333, 0.1102], ["Ga", 0.5, 0.0, 0.1102], ["Ga", 0.6667, 0.3333, 0.1102], ["Ga", 0.8333, 0.6667, 0.1102], ["Ga", 0.8333, 0.1667, 0.1102], ["N", 0.1667, 0.6667, 0.1238], ["N", 0.3333, 1.0, 0.1238], ["N", 0.1667, 0.1667, 0.1238], ["N", 0.3333, 0.5, 0.1238], ["N", 0.5, 0.8333, 0.1238], ["N", 0.5, 0.3333, 0.1238], ["N", 0.6667, 0.6667, 0.1238], ["N", 0.8333, 1.0, 0.1238], ["N", 0.6667, 0.1667, 0.1238], ["N", 0.8333, 0.5, 0.1238], ["N", 0.0, 0.8333, 0.1238], ["N", 1.0, 0.3333, 0.1238], ["Ga", 0.1667, 0.6667, 0.1653], ["Ga", 0.3333, 1.0, 0.1653], ["Ga", 0.1667, 0.1667, 0.1653], ["Ga", 0.3333, 0.5, 0.1653], ["Ga", 0.5, 0.8333, 0.1653], ["Ga", 0.5, 0.3333, 0.1653], ["Ga", 0.6667, 0.6667, 0.1653], ["Ga", 0.8333, 1.0, 0.1653], ["Ga", 0.6667, 0.1667, 0.1653], ["Ga", 0.8333, 0.5, 0.1653], ["Ga", 0.0, 0.8333, 0.1653], ["Ga", 1.0, 0.3333, 0.1653], ["N", 0.0, 0.5, 0.1789], ["N", 0.1667, 0.8333, 0.1789], ["N", 0.0, 0.0, 0.1789], ["N", 0.1667, 0.3333, 0.1789], ["N", 0.3333, 0.6667, 0.1789], ["N", 0.3333, 0.1667, 0.1789], ["N", 0.5, 0.5, 0.1789], ["N", 0.6667, 0.8333, 0.1789], ["N", 0.5, 0.0, 0.1789], ["N", 0.6667, 0.3333, 0.1789], ["N", 0.8333, 0.6667, 0.1789], ["N", 0.8333, 0.1667, 0.1789], ["Ga", 0.0, 0.5, 0.2205], ["Ga", 0.1667, 0.8333, 0.2205], ["Ga", 0.0, 0.0, 0.2205], ["Ga", 0.1667, 0.3333, 0.2205], ["Ga", 0.3333, 0.6667, 0.2205], ["Ga", 0.3333, 0.1667, 0.2205], ["Ga", 0.5, 0.5, 0.2205], ["Ga", 0.6667, 0.8333, 0.2205], ["Ga", 0.5, 0.0, 0.2205], ["Ga", 0.6667, 0.3333, 0.2205], ["Ga", 0.8333, 0.6667, 0.2205], ["Ga", 0.8333, 0.1667, 0.2205], ["N", 0.1667, 0.6667, 0.234], ["N", 0.3333, 1.0, 0.234], ["N", 0.1667, 0.1667, 0.234], ["N", 0.3333, 0.5, 0.234], ["N", 0.5, 0.8333, 0.234], ["N", 0.5, 0.3333, 0.234], ["N", 0.6667, 0.6667, 0.234], ["N", 0.8333, 1.0, 0.234], ["N", 0.6667, 0.1667, 0.234], ["N", 0.8333, 0.5, 0.234], ["N", 0.0, 0.8333, 0.234], ["N", 1.0, 0.3333, 0.234], ["H", 0.3333, 1.0, 0.2557], ["H", 0.1667, 0.1667, 0.2557], ["H", 0.3333, 0.5, 0.2557], ["H", 0.5, 0.8333, 0.2557], ["H", 0.6667, 0.6667, 0.2557], ["H", 0.6667, 0.1667, 0.2557], ["H", 0.8333, 0.5, 0.2557], ["H", 0.0, 0.8333, 0.2557], ["H", 1.0, 0.3333, 0.2557], ["O", 0.2427, 0.4953, 0.9009], ["Zn", 0.5038, 0.8239, 0.9517], ["La", 0.9991, 0.8654, 0.8657], ["O", 0.2529, 0.6174, 0.6343], ["O", 0.7221, 0.9978, 0.8082], ["O", 0.5012, 0.9949, 0.9583], ["La", 0.2587, 0.2266, 0.6682], ["O", 0.3189, 0.2728, 0.8555], ["La", 0.7306, 0.9996, 0.8591], ["O", 0.8149, 0.6844, 0.6323], ["O", 0.6152, 0.1093, 0.7024], ["O", 0.0641, 0.4413, 0.8522], ["O", 0.105, 0.0617, 0.9019], ["La", 0.8456, 0.2098, 0.7252], ["O", 0.5018, 0.7626, 0.8556], ["O", 0.3646, 0.1647, 0.6338], ["O", 0.5028, 0.4956, 0.6369], ["Zn", 0.9865, 0.8214, 0.6494], ["O", 0.3357, 0.1721, 0.962], ["O", 0.0518, 0.884, 0.8157], ["O", 0.9817, 0.1041, 0.8424], ["O", 0.781, 0.8274, 0.8449], ["O", 0.0314, 0.9765, 0.9626], ["La", 0.7884, 0.7854, 0.7347], ["La", 0.9982, 0.638, 0.7284], ["O", 0.3364, 0.726, 0.6974], ["O", 0.4597, 0.9553, 0.6355], ["O", 0.2999, 0.4898, 0.7971], ["O", 0.9995, 0.4427, 0.6997], ["O", 0.2879, 0.0358, 0.6879], ["La", 0.3951, 0.3482, 0.9306], ["O", 0.5345, 0.3753, 0.7673], ["Zn", 0.7334, 0.4522, 0.766], ["La", 0.8902, 0.0017, 0.9319], ["Zn", 0.3326, 0.6335, 0.7708], ["O", 0.8363, 0.1671, 0.959], ["O", 0.2233, 0.8643, 0.8807], ["Zn", 0.8834, 0.6881, 0.8089], ["O", 0.1895, 0.6868, 0.8176], ["La", 0.3907, 0.1044, 0.8649], ["Zn", 0.1047, 0.1957, 0.7307], ["O", 0.3964, 0.095, 0.8117], ["O", 0.034, 0.8686, 0.7444], ["O", 0.7173, 0.3694, 0.6349], ["La", 0.636, 0.6184, 0.8679], ["La", 0.4564, 0.6496, 0.6594], ["La", 0.2627, 0.6748, 0.8624], ["La", 0.6801, 0.1997, 0.9297], ["O", 0.8387, 0.1798, 0.6385], ["Zn", 0.2028, 0.5312, 0.7122], ["O", 0.1106, 0.7538, 0.9605], ["O", 0.1635, 0.3177, 0.6348], ["O", 0.115, 0.7835, 0.6289], ["La", 0.8264, 0.9937, 0.6646], ["O", 0.5485, 0.5092, 0.9608], ["O", 0.2986, 0.4486, 0.694], ["O", 0.8254, 0.3365, 0.8164], ["O", 0.7554, 0.5499, 0.7273], ["La", 0.6312, 0.1446, 0.8025], ["O", 0.6248, 0.1531, 0.857], ["O", 0.0179, 0.1754, 0.6933], ["O", 0.8305, 0.7733, 0.9045], ["O", 0.7865, 0.7768, 0.784], ["O", 0.3324, 0.6658, 0.9608], ["La", 0.8395, 0.4038, 0.8635], ["O", 0.1821, 0.3483, 0.9587], ["La", 0.9419, 0.0111, 0.7983], ["O", 0.5624, 0.5314, 0.8238], ["O", 0.7007, 0.3587, 0.9618], ["La", 0.1173, 0.2663, 0.8743], ["La", 0.2594, 0.8356, 0.6646], ["O", 0.9911, 0.195, 0.7611], ["La", 0.4739, 0.4769, 0.7266], ["O", 0.6161, 0.4623, 0.904], ["La", 0.3842, 0.3389, 0.8071], ["La", 0.4941, 0.1957, 0.7309], ["La", 0.5775, 0.7408, 0.8055], ["La", 0.0501, 0.461, 0.7998], ["O", 0.4399, 0.1536, 0.9113], ["O", 0.5225, 0.6799, 0.7507], ["O", 0.2771, 0.2069, 0.7338], ["La", 0.2389, 0.879, 0.7901], ["O", 0.5141, 0.3316, 0.6895], ["O", 0.8548, 0.1437, 0.8973], ["O", 0.4387, 0.8347, 0.781], ["O", 0.9192, 0.5811, 0.7794], ["Zn", 0.1935, 0.9888, 0.7235], ["La", 0.1235, 0.5015, 0.9375], ["La", 0.4997, 0.8739, 0.7306], ["O", 0.7477, 0.9612, 0.719], ["O", 0.8933, 0.4576, 0.9142], ["La", 0.558, 0.1694, 0.6577], ["O", 0.6788, 0.8404, 0.9597], ["O", 0.1641, 0.5757, 0.7501], ["La", 0.2231, 0.9708, 0.9335], ["O", 0.8549, 0.6157, 0.8495], ["O", 0.0092, 0.9996, 0.6376], ["O", 0.7103, 0.2554, 0.7568], ["La", 0.037, 0.4007, 0.6532], ["O", 0.6525, 0.8364, 0.6358], ["La", 0.7162, 0.5385, 0.6689], ["O", 0.3474, 0.966, 0.7438], ["O", 0.6244, 0.6646, 0.6934], ["O", 0.9869, 0.7334, 0.685], ["La", 0.785, 0.58, 0.9352]]}, "structure_after_r2scan": {"lattice_angstrom": [[9.567, 5.524, 0.0], [-9.567, 5.524, 0.0], [0.0, 0.0, 47.122]], "sites_fractional": [["Ga", 0.9995, 0.5042, 0.5872], ["Ga", 0.1583, 0.8314, 0.5927], ["Ga", 0.0016, 0.0029, 0.5968], ["Ga", 0.1728, 0.3312, 0.5957], ["Ga", 0.3199, 0.6585, 0.5965], ["Ga", 0.339, 0.1664, 0.5956], ["Ga", 0.5004, 0.5, 0.598], ["Ga", 0.6637, 0.8321, 0.5969], ["Ga", 0.4893, 0.9878, 0.5967], ["Ga", 0.6711, 0.3417, 0.5966], ["Ga", 0.8305, 0.6726, 0.5939], ["Ga", 0.8283, 0.1663, 0.5986], ["N", 0.1656, 0.6683, 0.5794], ["N", 0.3299, 0.996, 0.5813], ["N", 0.1694, 0.165, 0.582], ["N", 0.3334, 0.4995, 0.5823], ["N", 0.4926, 0.8251, 0.5826], ["N", 0.5038, 0.3373, 0.5821], ["N", 0.6609, 0.6668, 0.5815], ["N", 0.8326, 0.0032, 0.5834], ["N", 0.661, 0.1644, 0.5843], ["N", 0.8334, 0.5052, 0.5806], ["N", 0.9957, 0.838, 0.5802], ["N", 0.9993, 0.3334, 0.5836], ["Ga", 0.1691, 0.6688, 0.5387], ["Ga", 0.3338, 0.0003, 0.5404], ["Ga", 0.1671, 0.1655, 0.5408], ["Ga", 0.3346, 0.5005, 0.5411], ["Ga", 0.4992, 0.8321, 0.5412], ["Ga", 0.5004, 0.3347, 0.541], ["Ga", 0.6645, 0.6665, 0.5407], ["Ga", 0.8332, 0.9999, 0.5415], ["Ga", 0.6654, 0.1659, 0.5418], ["Ga", 0.831, 0.5006, 0.5392], ["Ga", 0.9991, 0.8345, 0.5398], ["Ga", 0.9999, 0.3307, 0.5404], ["N", 0.0, 0.5, 0.5267], ["N", 0.1667, 0.8333, 0.5267], ["N", 0.0, 0.0, 0.5267], ["N", 0.1667, 0.3333, 0.5267], ["N", 0.3333, 0.6667, 0.5267], ["N", 0.3333, 0.1667, 0.5267], ["N", 0.5, 0.5, 0.5267], ["N", 0.6667, 0.8333, 0.5267], ["N", 0.5, 0.0, 0.5267], ["N", 0.6667, 0.3333, 0.5267], ["N", 0.8333, 0.6667, 0.5267], ["N", 0.8333, 0.1667, 0.5267], ["Ga", 0.0, 0.5, 0.4852], ["Ga", 0.1667, 0.8333, 0.4852], ["Ga", 0.0, 0.0, 0.4852], ["Ga", 0.1667, 0.3333, 0.4852], ["Ga", 0.3333, 0.6667, 0.4852], ["Ga", 0.3333, 0.1667, 0.4852], ["Ga", 0.5, 0.5, 0.4852], ["Ga", 0.6667, 0.8333, 0.4852], ["Ga", 0.5, 0.0, 0.4852], ["Ga", 0.6667, 0.3333, 0.4852], ["Ga", 0.8333, 0.6667, 0.4852], ["Ga", 0.8333, 0.1667, 0.4852], ["N", 0.1667, 0.6667, 0.4716], ["N", 0.3333, 1.0, 0.4716], ["N", 0.1667, 0.1667, 0.4716], ["N", 0.3333, 0.5, 0.4716], ["N", 0.5, 0.8333, 0.4716], ["N", 0.5, 0.3333, 0.4716], ["N", 0.6667, 0.6667, 0.4716], ["N", 0.8333, 1.0, 0.4716], ["N", 0.6667, 0.1667, 0.4716], ["N", 0.8333, 0.5, 0.4716], ["N", 0.0, 0.8333, 0.4716], ["N", 1.0, 0.3333, 0.4716], ["Ga", 0.1667, 0.6667, 0.4301], ["Ga", 0.3333, 1.0, 0.4301], ["Ga", 0.1667, 0.1667, 0.4301], ["Ga", 0.3333, 0.5, 0.4301], ["Ga", 0.5, 0.8333, 0.4301], ["Ga", 0.5, 0.3333, 0.4301], ["Ga", 0.6667, 0.6667, 0.4301], ["Ga", 0.8333, 1.0, 0.4301], ["Ga", 0.6667, 0.1667, 0.4301], ["Ga", 0.8333, 0.5, 0.4301], ["Ga", 0.0, 0.8333, 0.4301], ["Ga", 1.0, 0.3333, 0.4301], ["N", 0.0, 0.5, 0.4165], ["N", 0.1667, 0.8333, 0.4165], ["N", 0.0, 0.0, 0.4165], ["N", 0.1667, 0.3333, 0.4165], ["N", 0.3333, 0.6667, 0.4165], ["N", 0.3333, 0.1667, 0.4165], ["N", 0.5, 0.5, 0.4165], ["N", 0.6667, 0.8333, 0.4165], ["N", 0.5, 0.0, 0.4165], ["N", 0.6667, 0.3333, 0.4165], ["N", 0.8333, 0.6667, 0.4165], ["N", 0.8333, 0.1667, 0.4165], ["Ga", 0.0, 0.5, 0.375], ["Ga", 0.1667, 0.8333, 0.375], ["Ga", 0.0, 0.0, 0.375], ["Ga", 0.1667, 0.3333, 0.375], ["Ga", 0.3333, 0.6667, 0.375], ["Ga", 0.3333, 0.1667, 0.375], ["Ga", 0.5, 0.5, 0.375], ["Ga", 0.6667, 0.8333, 0.375], ["Ga", 0.5, 0.0, 0.375], ["Ga", 0.6667, 0.3333, 0.375], ["Ga", 0.8333, 0.6667, 0.375], ["Ga", 0.8333, 0.1667, 0.375], ["N", 0.1667, 0.6667, 0.3614], ["N", 0.3333, 1.0, 0.3614], ["N", 0.1667, 0.1667, 0.3614], ["N", 0.3333, 0.5, 0.3614], ["N", 0.5, 0.8333, 0.3614], ["N", 0.5, 0.3333, 0.3614], ["N", 0.6667, 0.6667, 0.3614], ["N", 0.8333, 1.0, 0.3614], ["N", 0.6667, 0.1667, 0.3614], ["N", 0.8333, 0.5, 0.3614], ["N", 0.0, 0.8333, 0.3614], ["N", 1.0, 0.3333, 0.3614], ["H", 0.3333, 1.0, 0.3397], ["H", 0.1667, 0.1667, 0.3397], ["H", 0.3333, 0.5, 0.3397], ["H", 0.5, 0.8333, 0.3397], ["H", 0.6667, 0.6667, 0.3397], ["H", 0.6667, 0.1667, 0.3397], ["H", 0.8333, 0.5, 0.3397], ["H", 0.0, 0.8333, 0.3397], ["H", 1.0, 0.3333, 0.3397], ["Ga", 0.001, 0.4991, 0.0086], ["Ga", 0.1597, 0.82, 0.997], ["Ga", 0.0085, 0.0004, 0.9999], ["Ga", 0.171, 0.3341, 0.9962], ["Ga", 0.3386, 0.6654, 0.9998], ["Ga", 0.333, 0.1684, 0.9998], ["Ga", 0.5053, 0.5003, 0.9978], ["Ga", 0.6748, 0.8384, 0.9987], ["Ga", 0.4993, 0.0026, 0.9976], ["Ga", 0.6654, 0.3337, 0.9992], ["Ga", 0.8367, 0.6708, 0.0094], ["Ga", 0.8319, 0.1659, 0.9979], ["N", 0.1707, 0.6643, 0.0145], ["N", 0.3277, 0.9937, 0.0116], ["N", 0.168, 0.1707, 0.0137], ["N", 0.3381, 0.499, 0.0127], ["N", 0.5048, 0.8367, 0.0127], ["N", 0.5022, 0.3342, 0.0138], ["N", 0.6684, 0.6694, 0.0139], ["N", 0.84, 0.003, 0.013], ["N", 0.6661, 0.1673, 0.013], ["N", 0.834, 0.5008, 0.015], ["N", 0.0057, 0.8332, 0.0152], ["N", 0.0011, 0.3315, 0.013], ["Ga", 0.1699, 0.6693, 0.0559], ["Ga", 0.3331, 0.9994, 0.0536], ["Ga", 0.1673, 0.1681, 0.0545], ["Ga", 0.3335, 0.499, 0.054], ["Ga", 0.501, 0.8348, 0.0542], ["Ga", 0.4997, 0.3334, 0.0546], ["Ga", 0.6634, 0.6669, 0.0557], ["Ga", 0.8342, 0.0004, 0.0542], ["Ga", 0.666, 0.1658, 0.0542], ["Ga", 0.8314, 0.4979, 0.0571], ["Ga", 0.0037, 0.8364, 0.0562], ["Ga", 0.0006, 0.3297, 0.0551], ["N", 0.0, 0.5, 0.0687], ["N", 0.1667, 0.8333, 0.0687], ["N", 0.0, 0.0, 0.0687], ["N", 0.1667, 0.3333, 0.0687], ["N", 0.3333, 0.6667, 0.0687], ["N", 0.3333, 0.1667, 0.0687], ["N", 0.5, 0.5, 0.0687], ["N", 0.6667, 0.8333, 0.0687], ["N", 0.5, 0.0, 0.0687], ["N", 0.6667, 0.3333, 0.0687], ["N", 0.8333, 0.6667, 0.0687], ["N", 0.8333, 0.1667, 0.0687], ["Ga", 0.0, 0.5, 0.1102], ["Ga", 0.1667, 0.8333, 0.1102], ["Ga", 0.0, 0.0, 0.1102], ["Ga", 0.1667, 0.3333, 0.1102], ["Ga", 0.3333, 0.6667, 0.1102], ["Ga", 0.3333, 0.1667, 0.1102], ["Ga", 0.5, 0.5, 0.1102], ["Ga", 0.6667, 0.8333, 0.1102], ["Ga", 0.5, 0.0, 0.1102], ["Ga", 0.6667, 0.3333, 0.1102], ["Ga", 0.8333, 0.6667, 0.1102], ["Ga", 0.8333, 0.1667, 0.1102], ["N", 0.1667, 0.6667, 0.1238], ["N", 0.3333, 1.0, 0.1238], ["N", 0.1667, 0.1667, 0.1238], ["N", 0.3333, 0.5, 0.1238], ["N", 0.5, 0.8333, 0.1238], ["N", 0.5, 0.3333, 0.1238], ["N", 0.6667, 0.6667, 0.1238], ["N", 0.8333, 1.0, 0.1238], ["N", 0.6667, 0.1667, 0.1238], ["N", 0.8333, 0.5, 0.1238], ["N", 0.0, 0.8333, 0.1238], ["N", 1.0, 0.3333, 0.1238], ["Ga", 0.1667, 0.6667, 0.1653], ["Ga", 0.3333, 1.0, 0.1653], ["Ga", 0.1667, 0.1667, 0.1653], ["Ga", 0.3333, 0.5, 0.1653], ["Ga", 0.5, 0.8333, 0.1653], ["Ga", 0.5, 0.3333, 0.1653], ["Ga", 0.6667, 0.6667, 0.1653], ["Ga", 0.8333, 1.0, 0.1653], ["Ga", 0.6667, 0.1667, 0.1653], ["Ga", 0.8333, 0.5, 0.1653], ["Ga", 0.0, 0.8333, 0.1653], ["Ga", 1.0, 0.3333, 0.1653], ["N", 0.0, 0.5, 0.1789], ["N", 0.1667, 0.8333, 0.1789], ["N", 0.0, 0.0, 0.1789], ["N", 0.1667, 0.3333, 0.1789], ["N", 0.3333, 0.6667, 0.1789], ["N", 0.3333, 0.1667, 0.1789], ["N", 0.5, 0.5, 0.1789], ["N", 0.6667, 0.8333, 0.1789], ["N", 0.5, 0.0, 0.1789], ["N", 0.6667, 0.3333, 0.1789], ["N", 0.8333, 0.6667, 0.1789], ["N", 0.8333, 0.1667, 0.1789], ["Ga", 0.0, 0.5, 0.2205], ["Ga", 0.1667, 0.8333, 0.2205], ["Ga", 0.0, 0.0, 0.2205], ["Ga", 0.1667, 0.3333, 0.2205], ["Ga", 0.3333, 0.6667, 0.2205], ["Ga", 0.3333, 0.1667, 0.2205], ["Ga", 0.5, 0.5, 0.2205], ["Ga", 0.6667, 0.8333, 0.2205], ["Ga", 0.5, 0.0, 0.2205], ["Ga", 0.6667, 0.3333, 0.2205], ["Ga", 0.8333, 0.6667, 0.2205], ["Ga", 0.8333, 0.1667, 0.2205], ["N", 0.1667, 0.6667, 0.234], ["N", 0.3333, 1.0, 0.234], ["N", 0.1667, 0.1667, 0.234], ["N", 0.3333, 0.5, 0.234], ["N", 0.5, 0.8333, 0.234], ["N", 0.5, 0.3333, 0.234], ["N", 0.6667, 0.6667, 0.234], ["N", 0.8333, 1.0, 0.234], ["N", 0.6667, 0.1667, 0.234], ["N", 0.8333, 0.5, 0.234], ["N", 0.0, 0.8333, 0.234], ["N", 1.0, 0.3333, 0.234], ["H", 0.3333, 1.0, 0.2557], ["H", 0.1667, 0.1667, 0.2557], ["H", 0.3333, 0.5, 0.2557], ["H", 0.5, 0.8333, 0.2557], ["H", 0.6667, 0.6667, 0.2557], ["H", 0.6667, 0.1667, 0.2557], ["H", 0.8333, 0.5, 0.2557], ["H", 0.0, 0.8333, 0.2557], ["H", 1.0, 0.3333, 0.2557], ["O", 0.2369, 0.531, 0.9], ["Zn", 0.5093, 0.8335, 0.952], ["La", 1.0, 0.8958, 0.8653], ["O", 0.2573, 0.6212, 0.6343], ["O", 0.7294, 0.0395, 0.8075], ["O", 0.5016, 0.0024, 0.958], ["La", 0.2867, 0.2449, 0.6682], ["O", 0.3279, 0.3083, 0.86], ["La", 0.7309, 0.0329, 0.8587], ["O", 0.816, 0.6887, 0.6315], ["O", 0.6297, 0.1282, 0.7034], ["O", 0.0515, 0.4657, 0.8523], ["O", 0.1139, 0.0891, 0.9036], ["La", 0.856, 0.2272, 0.726], ["O", 0.5084, 0.7967, 0.8582], ["O", 0.3736, 0.1667, 0.6332], ["O", 0.4999, 0.5027, 0.6372], ["Zn", 0.9842, 0.8266, 0.6496], ["O", 0.3301, 0.1806, 0.9618], ["O", 0.0582, 0.9198, 0.8159], ["O", 0.988, 0.1391, 0.8432], ["O", 0.7835, 0.861, 0.8437], ["O", 0.0259, 0.9713, 0.9627], ["La", 0.8109, 0.8096, 0.7337], ["La", 0.9923, 0.6463, 0.7294], ["O", 0.3474, 0.748, 0.6984], ["O", 0.4613, 0.9553, 0.6355], ["O", 0.2762, 0.4922, 0.7979], ["O", 0.0062, 0.4645, 0.701], ["O", 0.3076, 0.0439, 0.6875], ["La", 0.3962, 0.3529, 0.9285], ["O", 0.5342, 0.3876, 0.7708], ["Zn", 0.7363, 0.4743, 0.7699], ["La", 0.8972, 0.0203, 0.9321], ["Zn", 0.3279, 0.6505, 0.7742], ["O", 0.8308, 0.1711, 0.9597], ["O", 0.2214, 0.8877, 0.8826], ["Zn", 0.8873, 0.7244, 0.8089], ["O", 0.1907, 0.7124, 0.8176], ["La", 0.3892, 0.1295, 0.8652], ["Zn", 0.1231, 0.227, 0.7269], ["O", 0.3899, 0.1197, 0.8137], ["O", 0.064, 0.8859, 0.7457], ["O", 0.7168, 0.3764, 0.6346], ["La", 0.6342, 0.6569, 0.8693], ["La", 0.4609, 0.6636, 0.6604], ["La", 0.2622, 0.702, 0.8628], ["La", 0.6856, 0.2149, 0.9292], ["O", 0.8376, 0.1823, 0.6384], ["Zn", 0.2107, 0.5562, 0.7143], ["O", 0.1135, 0.7573, 0.9602], ["O", 0.1758, 0.3177, 0.6342], ["O", 0.1099, 0.7834, 0.6294], ["La", 0.8318, 0.9997, 0.665], ["O", 0.5445, 0.5147, 0.9601], ["O", 0.2991, 0.4659, 0.695], ["O", 0.8054, 0.3807, 0.8163], ["O", 0.7418, 0.5553, 0.7293], ["La", 0.6236, 0.177, 0.8021], ["O", 0.6242, 0.1829, 0.8577], ["O", 0.0222, 0.204, 0.6903], ["O", 0.8308, 0.7997, 0.9047], ["O", 0.7987, 0.8157, 0.7826], ["O", 0.3371, 0.6762, 0.961], ["La", 0.8274, 0.4376, 0.8638], ["O", 0.1708, 0.3555, 0.9579], ["La", 0.9503, 0.0489, 0.7985], ["O", 0.5633, 0.5699, 0.8248], ["O", 0.7032, 0.3716, 0.9619], ["La", 0.1151, 0.2974, 0.8755], ["La", 0.2616, 0.8431, 0.6645], ["O", 0.009, 0.2095, 0.7583], ["La", 0.4812, 0.5024, 0.7289], ["O", 0.6228, 0.485, 0.9021], ["La", 0.3869, 0.3699, 0.8101], ["La", 0.5197, 0.2323, 0.7301], ["La", 0.5906, 0.7797, 0.8047], ["La", 0.0414, 0.489, 0.8015], ["O", 0.4456, 0.1719, 0.9123], ["O", 0.517, 0.6939, 0.7531], ["O", 0.2909, 0.2283, 0.7266], ["La", 0.2362, 0.9032, 0.789], ["O", 0.527, 0.341, 0.6863], ["O", 0.8517, 0.1605, 0.8987], ["O", 0.4392, 0.8542, 0.7823], ["O", 0.9245, 0.6173, 0.7799], ["Zn", 0.2181, 0.0114, 0.724], ["La", 0.1208, 0.5242, 0.9381], ["La", 0.5064, 0.8946, 0.7324], ["O", 0.7592, 0.9751, 0.7187], ["O", 0.8933, 0.479, 0.9154], ["La", 0.5718, 0.1727, 0.6577], ["O", 0.6828, 0.8457, 0.9596], ["O", 0.1674, 0.6055, 0.7511], ["La", 0.2226, 0.9791, 0.9328], ["O", 0.8579, 0.6536, 0.8497], ["O", 0.0069, 0.0026, 0.6366], ["O", 0.7323, 0.289, 0.7573], ["La", 0.0508, 0.3923, 0.6572], ["O", 0.6579, 0.8445, 0.6357], ["La", 0.7179, 0.5496, 0.669], ["O", 0.3788, 0.0117, 0.7465], ["O", 0.6257, 0.6778, 0.6944], ["O", 0.967, 0.7549, 0.6878], ["La", 0.7816, 0.598, 0.9349]]}, "definitions": "The barrier for holes is the channel's valence edge less the insulator's, and that for electrons is the insulator's conduction edge less the channel's. By our own rule, the glass's valence edge passes over one filled level for every 20 anions, which in oxides usually puts it 0.2 to 0.7 eV under the highest, and with nitrogen can put it further. Its conduction edge passes over up to as many empty levels that are spread over fewer than ten atoms.", "run_times": ["r²SCAN and HSE06 on the channel's crystal (4 atoms): 11 s on 16 vCPUs (Intel Xeon).", "melt, quench and vibrations of the glass with PET-MAD, 6 runs (96 atoms): 1,725 to 1,817 s each on 4 vCPUs (AMD EPYC).", "r²SCAN relaxation of the glass in the DFT code, 6 runs (96 atoms): 185 to 885 s each on 16 vCPUs (AMD EPYC).", "levels of the glass in the DFT code, once with HSE06 and twice with dielectric-dependent PBE0, 6 runs (96 atoms): 302 to 584 s each on 16 vCPUs (AMD EPYC, Intel Xeon).", "melt and quench of the insulator on the channel with PET-MAD, 10 runs (273 atoms): 921 to 1,652 s each on 16 vCPUs (AMD EPYC, Intel Xeon).", "r²SCAN relaxation of the stack in the DFT code, 10 runs (363 atoms): 417 to 1,070 s each on 16 vCPUs (AMD EPYC, Intel Xeon)."]}